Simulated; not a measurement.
{"formula": "C18H16BrNO4", "space_group": "P2_1", "property": "refractive index and optical absorption", "method": {"name": "r²SCAN+rVV10 by independent particles, moved to HSE06's gap, without excitons, local fields, phonons or spin–orbit coupling", "program": "dft", "known_error": "In our tests on three crystals of molecules or rare-gas atoms the refractive index was 6 to 9% too high, partly because their relaxed cells are denser than the measured ones."}, "notes": ["Local fields, which are strong in a molecule or a molecular ion, would lower the index most along its bonds, and can halve the birefringence, though they hardly changed a carbonate's.", "The onsets rest on HSE06's gap, which is too narrow in such crystals, and leave out excitons, which lower a real edge and so take back much of that error, or reverse it. In our two tests, that gap lay 0.3 and 0.4 eV above the measured edge of absorption.", "Coordinates of k are in the reciprocal axes of the conventional cell.", "The remaining notes are on the crystal's structure and ground state.", "In a crystal of molecules, the gap in r²SCAN+rVV10 was typically 35 to 45% narrower than by G₀W₀ in our tests."], "values": {"refractive_index_at_long_wavelengths": 1.74, "electronic_permittivity": 3.01, "refractive_index_at_589_nm": 1.77, "refractive_index_at_589_nm_by_polarisation": {"at 10° from c": 1.7, "along b": 1.76, "nearly perpendicular to the bc plane": 1.86}, "birefringence_at_long_wavelengths": 0.14, "birefringence_at_589_nm": 0.156, "abbe_number": 25, "onset_of_direct_absorption_at_1_per_μm_eV": 4.56, "onset_above_band_gap_eV": 0.0, "onset_of_direct_absorption_at_10_per_μm_eV": 4.56, "direct_absorption_at_589_nm_per_μm": 0, "efficiency_of_an_ideal_solar_cell_0.5_μm_thick_by_direct_absorption_percent": 0.0}, "structure": {"cell": {"a": 9.387, "b": 8.176, "c": 10.478, "beta": 94.74}, "sites": [["C", "2a", 0.0119, -0.0255, 0.2913], ["C", "2a", 0.0276, 0.5248, 0.8448], ["C", "2a", 0.0563, 0.5, 0.4958], ["C", "2a", 0.1008, 0.0753, 0.0842], ["C", "2a", 0.1527, 0.362, 0.1843], ["C", "2a", 0.1924, 0.2077, 0.1485], ["C", "2a", 0.2098, 0.9367, 0.0736], ["C", "2a", 0.259, 0.47, 0.2328], ["C", "2a", 0.2583, 0.1662, 0.6916], ["C", "2a", 0.3351, 0.155, 0.1607], ["C", "2a", 0.3176, 0.1681, 0.5739], ["C", "2a", 0.3294, 0.2413, 0.7972], ["C", "2a", 0.4002, 0.4189, 0.2474], ["C", "2a", 0.4396, 0.2612, 0.2129], ["C", "2a", 0.4484, 0.2451, 0.5639], ["C", "2a", 0.4689, 0.8976, 0.0942], ["C", "2a", 0.4601, 0.3192, 0.7871], ["C", "2a", 0.4803, 0.8204, 0.3301], ["H", "2a", 0.0488, -0.0532, 0.5282], ["H", "2a", 0.0295, 0.6877, 0.0417], ["H", "2a", 0.042, 0.4005, 0.1709], ["H", "2a", 0.079, 0.4201, 0.8949], ["H", "2a", 0.1396, 0.4113, 0.4799], ["H", "2a", 0.1041, 0.6252, 0.8491], ["H", "2a", 0.0717, 0.6109, 0.4413], ["H", "2a", 0.1572, 0.1059, 0.7026], ["H", "2a", 0.2324, 0.5938, 0.2592], ["H", "2a", 0.2634, 0.1086, 0.4909], ["H", "2a", 0.282, 0.2394, 0.8883], ["H", "2a", 0.3776, 0.8784, 0.339], ["H", "2a", 0.4321, 0.8028, 0.0256], ["H", "2a", 0.4825, 0.5008, 0.2873], ["H", "2a", 0.4547, 0.474, 0.9519], ["H", "2a", 0.4966, 0.2452, 0.4735], ["O", "2a", 0.0549, 0.1168, 0.9557], ["O", "2a", 0.072, 0.5471, 0.6289], ["O", "2a", 0.1077, 0.8796, 0.3238], ["O", "2a", 0.1842, 0.8001, 0.0301], ["N", "2a", 0.3426, 0.9938, 0.1133], ["Br", "2a", 0.3643, 0.7061, 0.7539]], "relaxed_in": "r²SCAN+rVV10", "starting_structure": "a measured one from the Crystallography Open Database"}, "ground_state": {"method": "r²SCAN+rVV10", "program": "dft", "energy_above_hull_meV_per_atom": 239, "magnetic_order": "none"}, "notes_on_the_results": {"notes": ["Every transition is moved up by 0.84 eV, which makes the least direct gap 4.56 eV, as in HSE06. That is also its band gap.", "The transition across r²SCAN+rVV10's least direct gap, at a point near k = (0.11, 0.42, −0.44), is weak: its Kane energy 2|p|²/m is 0.37 eV, as a mean over polarisations. Several states lie at each end, and the Kane energy is summed over those at one end. The first transition at that point whose mean Kane energy is 1 eV or more lies 0.62 eV higher. But absorption is strong just above that gap, so the transition across the least direct gap doesn't describe the edge.", "The polarisations' onsets lie close together: their spread, from where one reaches 1 per μm to where all do, is 0.02 eV.", "Up to 12 eV, the mean ε₂, smoothed by 0.1 eV, has 5 peaks, of which the lowest in energy and the most prominent are 3.5 at 5.2 eV, 4.4 at 6.0 eV, 1.5 at 7.5 eV and 1.8 at 9.2 eV.", "The remaining notes are on the crystal's structure and ground state.", "Its volume ends 6% smaller than in the measured structure from which it began. The calculation leaves out thermal and zero-point expansion."]}, "run_times": {"this_property": ["HSE06 single point with band energies (80 atoms, 8 k-points, bands at 7 k-points): 47 s on 32 vCPUs (Intel Xeon).", "r²SCAN+rVV10 single point with independent-particle optics (80 atoms, 24 k-points, 12-point k-mesh for the optics, 317 bands, k·p interpolation between the k-points): 75 s on 16 vCPUs (AMD EPYC).", "r²SCAN+rVV10 single point with independent-particle optics (80 atoms, 24 k-points, 1 k-point for the optics, 121 empty bands): 36 s on 16 vCPUs (AMD EPYC).", "Together these used 55 vCPU-minutes."]}}